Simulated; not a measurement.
{"formula": "C10H9ClO2", "space_group": "P-1", "property": "Bader charges", "method": {"name": "r²SCAN+rVV10, with Bader's analysis of the density", "program": "our DFT code", "known_error": "In our tests on over 100 crystals, our DFT code's and VASP's mean charges of an element differed by 0.01 e in the median, and by about 0.3 e at most, in perchlorates, where our DFT code's match a calculation with all the electrons."}, "notes": ["Sites are numbered by element in the order of the structure's list, and are given only where an element's atoms differ by 0.05 e or more.", "A Bader charge is not an oxidation state: in a salt it's usually smaller, and in an alloy it also counts how the atoms share the space.", "Our own script averages the atoms' charges, and gives any maximum of the density on a bond between two like atoms of a non-metal or metalloid to those atoms.", "The remaining notes are on the crystal's structure and ground state.", "In a crystal of molecules, the gap in r²SCAN+rVV10 was typically 35 to 45% narrower than by G₀W₀ in our tests."], "structure": {"cell": {"a": 7.175, "b": 7.712, "c": 8.919, "alpha": 113.67, "beta": 106.78, "gamma": 91.71}, "sites": [["C", "2i", 0.0186, 0.2609, 0.024], ["C", "2i", 0.0316, 0.6805, 0.7035], ["C", "2i", 0.0911, 0.6765, 0.8644], ["C", "2i", 0.1432, 0.2557, 0.3491], ["C", "2i", 0.1911, 0.1936, 0.0768], ["C", "2i", 0.241, 0.9009, 0.5317], ["C", "2i", 0.2591, 0.193, 0.2408], ["C", "2i", 0.4238, 0.8173, 0.5493], ["C", "2i", 0.4372, 0.6673, 0.3844], ["C", "2i", 0.4449, 0.127, 0.2896], ["H", "2i", 0.0319, 0.7374, 0.1021], ["H", "2i", 0.1222, 0.634, 0.6209], ["H", "2i", 0.1002, 0.0906, 0.6419], ["H", "2i", 0.1865, 0.2508, 0.4738], ["H", "2i", 0.2766, 0.143, -0.0102], ["H", "2i", 0.29, 0.5917, 0.2973], ["H", "2i", 0.485, 0.0265, 0.182], ["H", "2i", 0.5004, 0.7302, 0.3161], ["H", "2i", 0.4722, 0.4362, 0.5929], ["O", "2i", 0.1011, 0.8333, 0.3937], ["O", "2i", 0.234, 0.0497, 0.6697], ["Cl", "2i", 0.3102, 0.595, 0.9267]], "relaxed_in": "r²SCAN+rVV10", "starting_structure": "a measured one from the Crystallography Open Database"}, "values": {"mean_charges_e": {"C": 0.15, "H": 0.13, "O": -1.25, "Cl": -0.25}, "charges_of_unlike_sites_e": {"C1": 0.01, "C2": 0.01, "C3": 0.03, "C4": -0.03, "C5": -0.02, "C6": 1.6, "C7": 0.01, "C8": -0.01, "C9": -0.02, "C10": -0.04, "H1": 0.12, "H2": 0.07, "H3": 0.66, "H4": 0.07, "H5": 0.07, "H6": 0.06, "H7": 0.08, "H8": 0.06, "H9": 0.03}, "mean_basin_volumes_Å3": {"C": 9.9, "H": 5.6, "O": 16.3, "Cl": 31.3}}, "ground_state": {"method": "r²SCAN+rVV10", "program": "our DFT code", "energy_above_hull_meV_per_atom": 189, "magnetic_order": "none"}, "notes_on_the_results": {"notes": ["The remaining notes are on the crystal's structure and ground state.", "Its volume ends 8% smaller and its cell's b ends 7% shorter than in the measured structure from which it began. The calculation leaves out thermal and zero-point expansion."]}, "run_times": {"this_property": ["Our DFT code, r²SCAN+rVV10 single point with Bader charges (44 atoms, 96 k-points): 33 s on 16 vCPUs (AMD EPYC)."]}}